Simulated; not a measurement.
{"formula": "MgHf3Zn4", "space_group": "Pmmm", "property": "electric field gradients and quadrupole couplings", "method": {"name": "r²SCAN", "program": "dft", "known_error": "In our tests on 74 crystals, 83 quadrupole couplings of various elements lay typically 10% from the measured ones, and within 25% four times in five, though small ones can be far off."}, "notes": ["The gradients are for atoms at rest. Vzz is the tensor's principal value of largest size. A coupling is the size of eQVzz/h, for the isotope's tabulated quadrupole moment Q (Stone, IAEA, INDC(NDS)-0833, 2021). A site's number counts its element's sites in the structure's order.", "Spin–orbit coupling is left out, which can move the gradients at and beside Hf. In our tests it moved some heavy elements' by next to nothing, and Bi's in Bi₂Se₃ by over half."], "caution": "Some of these results are doubtful; see the notes after them.", "values": {"sites": {"Mg": {"Vzz_1e21_V_per_m2": 1.45, "asymmetry": 0.23, "isotope": "25Mg", "quadrupole_coupling_size_MHz": 6.96, "highest_NQR_line_MHz": 2.07}, "Hf1": {"Vzz_1e21_V_per_m2": 6.71, "asymmetry": 0.14, "isotope": "177Hf", "quadrupole_coupling_size_MHz": 547, "highest_NQR_line_MHz": 117}, "Hf2": {"Vzz_1e21_V_per_m2": -11.0, "asymmetry": 0.26, "isotope": "177Hf", "quadrupole_coupling_size_MHz": 898, "highest_NQR_line_MHz": 191}, "Zn1": {"Vzz_1e21_V_per_m2": 4.7, "asymmetry": 0.8, "Vzz_axis": "along b", "isotope": "67Zn", "quadrupole_coupling_size_MHz": 13.9, "highest_NQR_line_MHz": 3.79}, "Zn2": {"Vzz_1e21_V_per_m2": -1.01, "asymmetry": 0.25, "Vzz_axis": "along a", "isotope": "67Zn", "quadrupole_coupling_size_MHz": 2.98, "highest_NQR_line_MHz": 0.883}, "Zn3": {"Vzz_1e21_V_per_m2": 2.48, "asymmetry": 0.57, "Vzz_axis": "along c", "isotope": "67Zn", "quadrupole_coupling_size_MHz": 7.31, "highest_NQR_line_MHz": 2.08}}}, "structure": {"cell": {"a": 3.367, "b": 4.544, "c": 9.162}, "sites": [["Mg", "1a", 0, 0, 0], ["Hf", "1c", 0, 0, 0.5], ["Hf", "2r", 0, 0.5, 0.2483], ["Zn", "1f", 0.5, 0.5, 0], ["Zn", "1h", 0.5, 0.5, 0.5], ["Zn", "2s", 0.5, 0, 0.2463]], "relaxed_in": "r²SCAN", "starting_structure": "a calculated one from the Alexandria database"}, "ground_state": {"method": "r²SCAN", "program": "dft", "energy_above_hull_meV_per_atom": 39, "magnetic_order": "none"}, "notes_on_the_results": {"notes": ["At Mg, Hf1 and Hf2, a coarser mesh of k-points may change the gradient by up to a quarter, or by 0.04 × 10²¹ V/m² where it is small."]}, "run_times": {"this_property": ["r²SCAN single point with electric field gradients, 2 runs (8 atoms): 11 s (1,300 k-points) and 64 s (2,808 k-points) on 16 vCPUs."]}}